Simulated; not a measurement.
{"compound": "Zr(C12H22N2Si2)2", "formula": "C24H44N4Si4Zr", "g_per_mol": 592.2, "ligands_with_charges_guessed_from_their_bond_lengths": {"C12H22N2Si2": "bound by 2 C and 2 N"}, "crystal": "The start is a measured structure (at 163 K, Alan F. Heyduk et al., 2005, doi:10.1021/ic048560c; COD 4308449). As it's used here, it's in C2/c and is made of molecules, with 2 C24H44N4Si4Zr in a primitive cell.", "method": "Plane-wave PAW DFT in VASP 6.6.1, at 520 eV, without spin–orbit coupling. rev-vdW-DF2 relaxed the crystal, with its cell and in its starting symmetry unless a mode at Γ proved clearly unstable, and the free molecule. r²SCAN-D4, r²SCAN+rVV10 and, in all but the dearest crystals, PBE0-D4 are single points on those structures. The compound is taken to stay this crystal and to evaporate whole: melting, other crystal forms, the loss of a ligand and decomposition weren't calculated, so a value doesn't show that it can be sublimed. Each molecule is in a cube that keeps it over 9 Å from its images, with a dipole correction. The crystal's k-mesh is 2×2×1 for its energies, in a primitive cell of 10.4×10.4×14.5 Å, and repeats over at least 10.5 Å for its relaxation. PBE0's exact exchange is cut off at 7 Å in both phases. No larger or smaller molecule was tried in the vapour. Its vibrations weren't calculated, so it has no vapour pressure, and the crystal's stability is untested.", "known_errors": ["In a check against measurements, rev-vdW-DF2 met our marks for enthalpies and temperatures, but missed our mark for changes between like compounds. They're mostly halides, carbonyls, cyclopentadienyls and β-diketonates, with no amide or alkoxide. Some vibrations, single points and gases' shapes were redone after its first scores.", "On 69 measured crystals the enthalpy's mean error was 13% in rev-vdW-DF2, 13% in r²SCAN-D4, 19% in r²SCAN+rVV10 and 11% in PBE0-D4, with biases of +8%, +3%, +17% and +3%. Part of that is the measurements', as two of one compound differ by 13% on average, in the 39 that have several. In rev-vdW-DF2 the change between 92 like pairs was off by 14 kJ/mol (81% of its mean size), with the right sign in 40 of the 53 changes of 10 kJ/mol or more.", "On 29, the kelvins at which a measured pressure is reached were off by 8%, 12%, 8% and 12%, in that order of methods, and the pressures by a mean 1.0, 1.6, 1.0 and 1.7 powers of ten. For the 16 metal-organics, hypothetical packings included, log10 of the calculated pressure over the measured one averaged +1.2, +1.9, +0.1 and +2.4, and 9 M(acac)3's entropies of sublimation were 12 to 20% too high, which r²SCAN+rVV10's high enthalpies offset.", "Hypothetical packings were off by 24% in 25 enthalpies and 15% in 6 temperatures, in rev-vdW-DF2. The worst temperature, ZrBr4's, was off by -44%.", "A second DFT program, our DFT code, repeated 44 early crystals' static energies on the same structures. It differed by a mean 1.5% in r²SCAN+rVV10, but was always lower in rev-vdW-DF2: by 4 to 7% for compounds with carbon, and by up to 18% for halides.", "In small crystals, 680 eV (six tested) or finer grids (five) moved the static energies by 0.6% at most. Another 3 Å on the least vacuum and the mesh's least repeat (eleven) moved them by up to 0.3%, or 2% in SbI3. A larger cell for the vibrations moved six crystals' entropies by up to 1.6%, and their lowest optical modes by up to 7%, but in 39 whose first cell had forces of over 0.04 eV/Å it moved the entropy by up to 6%, and in 17 of those a low mode by 10 to 58%. ", "For a random 30 early molecules of over 35 atoms, a longer search of the gas's shapes, from another seed, gained at most 0.6 kJ/mol (0.3% of the static energy). "], "spin": {"net_unpaired_electrons": "0", "about": "No other spin of the crystal's own molecule was calculated."}, "sublimation": [{"change": "Zr(C12H22N2Si2)2, crystal → Zr(C12H22N2Si2)2, gas", "static_energy_kJ_per_mol": {"rev-vdW-DF2": 168.3, "r²SCAN-D4": 153.8, "r²SCAN+rVV10": 171.3, "PBE0-D4": 152.6, "range": "18.7 kJ/mol, 12% of their mean size"}, "enthalpy_at_298_K_kJ_per_mol_guessed_as_2RT_less": {"rev-vdW-DF2": 163.4, "r²SCAN-D4": 148.9, "r²SCAN+rVV10": 166.4, "PBE0-D4": 147.7, "range": "18.7 kJ/mol, 12% of their mean size"}}], "parts_of_the_first_static_energy_kJ_per_mol": {"parting_the_rigid_molecules_in_rev-vdW-DF2": 176.4, "their_relaxing_in_the_gas_in_rev-vdW-DF2": -8.1, "the_D4_term_of_r²SCAN-D4": 104.5, "the_D4_term_of_PBE0-D4": 165.9}, "in_rev-vdW-DF2": {"mean_bonds_Å": {"measured": {"Zr–N": 2.073, "Zr–C": 2.904}, "relaxed_crystal": {"Zr–N": 2.087, "Zr–C": 2.917}, "gas": {"Zr–N": 2.082, "Zr–C": 2.9}}, "crystal": {"density_g_per_cm3": 1.266, "short_contacts_between_molecules_Å": {"C···H": 2.59, "H···H": 2.31, "C···C": 3.53}, "space_group": "C2/c", "hall_symbol": "-C 2yc", "cell_Å_and_degrees": [15.217, 14.067, 14.516, 90.0, 90.226, 90.0], "fractional_sites": "Zr 0.5000 0.1592 0.7500; Si 0.5190 0.2516 0.9624; Si 0.7028 0.0653 0.7230; N 0.5132 0.2713 0.8431; N 0.5895 0.0474 0.7374; C 0.5073 0.5341 0.7974; C 0.5451 0.7848 0.7426; C 0.5143 0.4477 0.8448; C 0.5904 0.8712 0.7357; C 0.5281 0.1188 0.9742; C 0.6199 0.3074 0.0153; C 0.4136 0.2923 0.0170; C 0.7680 0.0093 0.8187; C 0.7152 0.1989 0.7283; C 0.7396 0.0216 0.6068; C 0.5071 0.3605 0.7989; C 0.5467 0.9585 0.7431; H 0.5130 0.6009 0.8353; H 0.5809 0.7179 0.7360; H 0.5255 0.4484 0.9193; H 0.6613 0.8702 0.7244; H 0.4736 0.0799 0.9406; H 0.5906 0.0902 0.9475; H 0.5251 0.1007 0.0482; H 0.6356 0.2718 0.0810; H 0.6131 0.3839 0.0295; H 0.6765 0.2981 0.9689; H 0.4021 0.3690 0.0078; H 0.4132 0.2760 0.0913; H 0.3575 0.2545 0.9852; H 0.8380 0.0285 0.8128; H 0.7444 0.0343 0.8863; H 0.7642 0.9311 0.8183; H 0.7798 0.2191 0.6999; H 0.7117 0.2264 0.7994; H 0.6659 0.2376 0.6863; H 0.7109 0.0651 0.5510; H 0.7203 0.9472 0.5944; H 0.8118 0.0257 0.6013"}, "gas": {"Zr(C12H22N2Si2)2": {"search": "The learned potential OrbMol-v2 relaxed 40 shaken starts, with any groups turned, and no other isomer tried. DFT relaxed the shape that it has in the crystal's start, and the potential's lowest. They ended within 0.3 kJ/mol.", "ligand_atoms_at_bonding_distance": "Zr has 4 C and 4 N", "dipole_D": 0.32, "structure_Å": "Zr 0.040 -0.009 -0.040; Si -2.948 -0.045 1.488; Si 1.265 -1.065 -2.954; Si 0.177 3.291 -0.575; Si 1.556 -2.191 1.992; N -1.987 -0.461 0.084; N -0.124 -0.923 -1.906; N 0.773 1.908 0.315; N 1.387 -0.535 1.458; C -4.124 -2.198 -2.479; C -3.186 -2.430 -3.479; C 3.334 2.963 2.856; C 3.643 1.735 3.431; C -3.738 -1.549 -1.300; C -1.862 -2.013 -3.298; C 2.388 3.029 1.827; C 3.005 0.576 2.976; C -1.745 0.808 2.663; C -4.325 1.165 1.064; C -3.637 -1.572 2.345; C 2.653 -0.252 -1.963; C 1.732 -2.855 -3.292; C 1.045 -0.127 -4.569; C 1.531 4.134 -1.571; C -0.696 4.529 0.541; C -1.090 2.564 -1.769; C 3.290 -2.859 1.703; C 0.348 -3.154 0.908; C 1.050 -2.411 3.790; C -2.421 -1.122 -1.097; C -1.453 -1.362 -2.129; C 1.737 1.884 1.354; C 2.056 0.616 1.948; H -5.160 -2.518 -2.605; H -3.473 -2.935 -4.403; H 3.823 3.877 3.200; H 4.379 1.668 4.234; H -4.482 -1.372 -0.522; H -1.131 -2.198 -4.088; H 2.152 3.998 1.381; H 3.254 -0.384 3.432; H -0.913 0.157 2.981; H -1.308 1.730 2.244; H -2.288 1.100 3.578; H -4.873 1.459 1.974; H -5.054 0.747 0.353; H -3.909 2.081 0.614; H -4.327 -2.143 1.707; H -4.182 -1.287 3.260; H -2.819 -2.250 2.641; H 2.466 0.814 -1.744; H 3.587 -0.291 -2.549; H 2.862 -0.761 -1.006; H 2.639 -2.907 -3.916; H 0.934 -3.404 -3.814; H 1.942 -3.390 -2.351; H 0.852 0.942 -4.379; H 0.207 -0.514 -5.167; H 1.957 -0.197 -5.185; H 1.999 3.422 -2.271; H 1.115 4.964 -2.165; H 2.329 4.544 -0.934; H -1.098 5.366 -0.052; H -0.028 4.950 1.308; H -1.541 4.052 1.063; H -1.928 2.058 -1.258; H -0.653 1.849 -2.487; H -1.532 3.381 -2.365; H 4.054 -2.311 2.275; H 3.350 -3.921 1.994; H 3.562 -2.789 0.636; H 0.380 -4.219 1.193; H 0.593 -3.106 -0.167; H -0.699 -2.826 1.029; H 0.005 -2.095 3.942; H 1.677 -1.826 4.480; H 1.125 -3.471 4.085"}}}, "run_times": ["r²SCAN single point on a molecule, to choose its spin, in VASP (77 atoms): 81 s on 32 vCPUs (Intel Xeon).", "rev-vdW-DF2 relaxation of a crystal and its cell in VASP (154 atoms): 2,765 s on 16 vCPUs (AMD EPYC).", "single points on a crystal, up to r²SCAN+rVV10, in VASP (154 atoms): 840 s on 16 vCPUs (AMD EPYC).", "single points on a crystal, up to PBE0, in VASP (154 atoms): 2,676 s on 16 vCPUs (Intel Xeon).", "rev-vdW-DF2 single point on a molecule in its crystal's shape, in VASP (77 atoms): 147 s on 32 vCPUs (AMD EPYC).", "a search of a molecule's shapes, with the learned potential OrbMol-v2 (77 atoms): 453 s on 8 vCPUs (Intel Xeon).", "rev-vdW-DF2 relaxation of a molecule in VASP, 2 runs (77 atoms): 1,244 to 2,669 s each on 32 vCPUs (Intel Xeon).", "single points on a molecule, up to r²SCAN+rVV10, in VASP (77 atoms): 553 s on 32 vCPUs (AMD EPYC).", "single points on a molecule, up to PBE0, in VASP (77 atoms): 512 s on 32 vCPUs (AMD EPYC)."]}